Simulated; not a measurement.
{"series": "Ions by the loss of NH2 from SiMeₙ(NH2)2, in the gas", "what_changes": "the number of Me ligands, n", "about": "These values are gathered from the members' own records, and the series may have further members that aren't given here. A pair of members is compared in the methods that have both. The methods disagree on it if two put it in opposite orders, each by more than any stated margin, and it's otherwise too close to tell if one is within that margin. Signs are counted likewise. A percentage is null where the mean size is within the margin. Agreement between methods doesn't show that they're right.", "quantities": [{"quantity": "the threshold at 0 K of dissociative attachment, with the electron on what is lost, in eV", "methods_and_checks": ["A threshold is the least energy that an electron has to bring for the parts at rest, with no barrier or resonance calculated, and a negative one means that the step gives out energy. Single points in PySCF, in a triple-zeta basis with diffuse functions (quadruple zeta for CCSD(T)), on ωB97X-D3(BJ) structures, with a shared spin–orbit shift and, unless the value is vertical, zero-point energy. A member may never have been made. Each ion has the lowest form that any start reached. Other isomers weren't searched for, and may lie lower. Thresholds of attachment aren't checked against measurements."], "members": [{"member": "e⁻ + Si(NH2)2 → Si(NH2) + NH2⁻", "ωB97M-V": 3.67, "PBE0-D3(BJ)": 3.59, "r²SCAN-D4": 3.52, "B2GP-PLYP-D3(BJ)": 3.58, "CCSD(T)": 3.53}, {"member": "e⁻ + SiMe(NH2)2 → SiMe(NH2) + NH2⁻", "ωB97M-V": 2.01, "PBE0-D3(BJ)": 2.34, "r²SCAN-D4": 2.38, "B2GP-PLYP-D3(BJ)": 2.17, "CCSD(T)": 2.03}, {"member": "e⁻ + SiMe2(NH2)2 → SiMe2(NH2) + NH2⁻", "ωB97M-V": 4.08, "PBE0-D3(BJ)": 3.93, "r²SCAN-D4": 3.84, "B2GP-PLYP-D3(BJ)": 3.97, "CCSD(T)": 3.97}], "agreement": {"margin": 0.05, "all methods": {"on_each_member's_sign": {"agree": 3, "disagree": 0}, "on_each_pair's_order": {"agree": 3, "disagree": 0}}, "PBE0-D3(BJ) against ωB97M-V": {"on_each_member's_sign": {"agree": 3, "disagree": 0}, "on_each_pair's_order": {"agree": 3, "disagree": 0}, "mean_difference": 0.0333, "mean_absolute_difference_as_percent_of_the_mean_size": 5.7, "mean_absolute_difference_in_changes_between_members_as_percent_of_their_mean_size": 23.2}, "r²SCAN-D4 against ωB97M-V": {"on_each_member's_sign": {"agree": 3, "disagree": 0}, "on_each_pair's_order": {"agree": 3, "disagree": 0}, "mean_difference": -0.00667, "mean_absolute_difference_as_percent_of_the_mean_size": 7.8, "mean_absolute_difference_in_changes_between_members_as_percent_of_their_mean_size": 29.5}, "B2GP-PLYP-D3(BJ) against ωB97M-V": {"on_each_member's_sign": {"agree": 3, "disagree": 0}, "on_each_pair's_order": {"agree": 3, "disagree": 0}, "mean_difference": -0.0133, "mean_absolute_difference_as_percent_of_the_mean_size": 3.7, "mean_absolute_difference_in_changes_between_members_as_percent_of_their_mean_size": 13.0}, "CCSD(T) against ωB97M-V": {"on_each_member's_sign": {"agree": 3, "disagree": 0}, "on_each_pair's_order": {"agree": 3, "disagree": 0}, "mean_difference": -0.0767, "mean_absolute_difference_as_percent_of_the_mean_size": 2.8, "mean_absolute_difference_in_changes_between_members_as_percent_of_their_mean_size": 7.7}}}, {"quantity": "the threshold at 0 K of dissociative ionisation, in eV", "methods_and_checks": ["A threshold is the least energy that an electron has to bring for the parts at rest, with no barrier or resonance calculated, and a negative one means that the step gives out energy. Single points in PySCF, in a triple-zeta basis with diffuse functions (quadruple zeta for CCSD(T)), on ωB97X-D3(BJ) structures, with a shared spin–orbit shift and, unless the value is vertical, zero-point energy. A member may never have been made. Each ion has the lowest form that any start reached. Other isomers weren't searched for, and may lie lower. The check that follows covers only the members that are marked as within it. On 16 measured thresholds of dissociative ionisation (of halomethanes, three hydrides and three carbonyls), ωB97M-V is off by a mean of 0.25 eV (2.1%), which passes the limit of 3% that was set beforehand, as do its trends."], "members": [{"member": "e⁻ + Si(NH2)2 → Si(NH2)⁺ + NH2 + 2 e⁻", "ωB97M-V": 10.97, "PBE0-D3(BJ)": 11.1, "r²SCAN-D4": 11.08, "B2GP-PLYP-D3(BJ)": 11.01, "CCSD(T)": 11.08}, {"member": "e⁻ + SiMe(NH2)2 → SiMe(NH2)⁺ + NH2 + 2 e⁻", "ωB97M-V": 10.61, "PBE0-D3(BJ)": 10.63, "r²SCAN-D4": 10.56, "B2GP-PLYP-D3(BJ)": 10.62, "CCSD(T)": 10.73}, {"member": "e⁻ + SiMe2(NH2)2 → SiMe2(NH2)⁺ + NH2 + 2 e⁻", "ωB97M-V": 10.3, "PBE0-D3(BJ)": 10.21, "r²SCAN-D4": 10.15, "B2GP-PLYP-D3(BJ)": 10.26, "CCSD(T)": 10.4}], "agreement": {"margin": 0.05, "all methods": {"on_each_member's_sign": {"agree": 3, "disagree": 0}, "on_each_pair's_order": {"agree": 3, "disagree": 0}}, "PBE0-D3(BJ) against ωB97M-V": {"on_each_member's_sign": {"agree": 3, "disagree": 0}, "on_each_pair's_order": {"agree": 3, "disagree": 0}, "mean_difference": 0.02, "mean_absolute_difference_as_percent_of_the_mean_size": 0.8, "mean_absolute_difference_in_changes_between_members_as_percent_of_their_mean_size": 32.8}, "r²SCAN-D4 against ωB97M-V": {"on_each_member's_sign": {"agree": 3, "disagree": 0}, "on_each_pair's_order": {"agree": 3, "disagree": 0}, "mean_difference": -0.03, "mean_absolute_difference_as_percent_of_the_mean_size": 1.0, "mean_absolute_difference_in_changes_between_members_as_percent_of_their_mean_size": 38.8}, "B2GP-PLYP-D3(BJ) against ωB97M-V": {"on_each_member's_sign": {"agree": 3, "disagree": 0}, "on_each_pair's_order": {"agree": 3, "disagree": 0}, "mean_difference": 0.00333, "mean_absolute_difference_as_percent_of_the_mean_size": 0.3, "mean_absolute_difference_in_changes_between_members_as_percent_of_their_mean_size": 11.9}, "CCSD(T) against ωB97M-V": {"on_each_member's_sign": {"agree": 3, "disagree": 0}, "on_each_pair's_order": {"agree": 3, "disagree": 0}, "mean_difference": 0.11, "mean_absolute_difference_as_percent_of_the_mean_size": 1.0, "mean_absolute_difference_in_changes_between_members_as_percent_of_their_mean_size": 3.0}}}, {"quantity": "the threshold at 0 K of dissociative attachment, with the electron on what remains, in eV", "methods_and_checks": ["A threshold is the least energy that an electron has to bring for the parts at rest, with no barrier or resonance calculated, and a negative one means that the step gives out energy. Single points in PySCF, in a triple-zeta basis with diffuse functions (quadruple zeta for CCSD(T)), on ωB97X-D3(BJ) structures, with a shared spin–orbit shift and, unless the value is vertical, zero-point energy. A member may never have been made. Each ion has the lowest form that any start reached. Other isomers weren't searched for, and may lie lower. Thresholds of attachment aren't checked against measurements."], "members": [{"member": "e⁻ + Si(NH2)2 → Si(NH2)⁻ + NH2", "note": "The singlet of Si(NH2)⁻ lies too close to its triplet to be sure of its spin.", "ωB97M-V": 4.41, "PBE0-D3(BJ)": 4.03, "r²SCAN-D4": 3.89, "B2GP-PLYP-D3(BJ)": 4.27, "CCSD(T)": 4.22}, {"member": "e⁻ + SiMe2(NH2)2 → SiMe2(NH2)⁻ + NH2", "ωB97M-V": 3.92, "PBE0-D3(BJ)": 3.85, "r²SCAN-D4": 3.8, "B2GP-PLYP-D3(BJ)": 3.94, "CCSD(T)": 3.87}], "agreement": {"margin": 0.05, "all methods": {"on_each_member's_sign": {"agree": 2, "disagree": 0}, "on_each_pair's_order": {"agree": 1, "disagree": 0}}, "PBE0-D3(BJ) against ωB97M-V": {"on_each_member's_sign": {"agree": 2, "disagree": 0}, "on_each_pair's_order": {"agree": 1, "disagree": 0}, "mean_difference": -0.225, "mean_absolute_difference_as_percent_of_the_mean_size": 5.4, "mean_absolute_difference_in_changes_between_members_as_percent_of_their_mean_size": 63.3}, "r²SCAN-D4 against ωB97M-V": {"on_each_member's_sign": {"agree": 2, "disagree": 0}, "on_each_pair's_order": {"agree": 1, "disagree": 0}, "mean_difference": -0.32, "mean_absolute_difference_as_percent_of_the_mean_size": 7.7, "mean_absolute_difference_in_changes_between_members_as_percent_of_their_mean_size": 81.6}, "B2GP-PLYP-D3(BJ) against ωB97M-V": {"on_each_member's_sign": {"agree": 2, "disagree": 0}, "on_each_pair's_order": {"agree": 1, "disagree": 0}, "mean_difference": -0.06, "mean_absolute_difference_as_percent_of_the_mean_size": 1.9, "mean_absolute_difference_in_changes_between_members_as_percent_of_their_mean_size": 32.7}, "CCSD(T) against ωB97M-V": {"on_each_member's_sign": {"agree": 2, "disagree": 0}, "on_each_pair's_order": {"agree": 1, "disagree": 0}, "mean_difference": -0.12, "mean_absolute_difference_as_percent_of_the_mean_size": 2.9, "mean_absolute_difference_in_changes_between_members_as_percent_of_their_mean_size": 28.6}}}]}